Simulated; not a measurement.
{"formula": "AgCd2PaO6", "space_group": "C2/m", "property": "refractive index and optical absorption", "method": {"name": "r²SCAN by independent particles, moved to HSE06's gap, without excitons, local fields, phonons or spin–orbit coupling", "program": "dft", "known_error": "In our tests on 54 crystals with direct gaps over 1.2 eV, it missed the refractive index measured below the gap by 3% on average, while Abbe numbers were about a quarter too high, and absorption near the edge was often only half the measured."}, "notes": ["If p, d or f levels of Pa form a band edge, spin–orbit coupling mixes them, which can brighten a weak or forbidden transition, though not one that parity forbids, and can shrink the spread between polarisations. r²SCAN misplaces the f levels of Pa, so the transitions from or to them are unreliable.", "If this gap lies between the filled and the empty d levels of Ag, excitations within that shell can absorb light far below it.", "The onsets share the error of HSE06's gap. In our three tests on gaps that end in an empty f level, HSE06 without spin–orbit coupling lay 0 to 1.1 eV above the measured optical gap.", "Coordinates of k are in the reciprocal axes of the conventional cell.", "The remaining notes are on the crystal's structure and ground state.", "Few compounds of Pa have been made, so a missing competing phase is likelier than usual.", "Where empty 5f levels set the gap, that in r²SCAN can be far narrower than a hybrid functional's, and we haven't tested it against measurement.", "With spin–orbit coupling a gap in r²SCAN is usually too narrow, so it needn't be nearer the real one than the gap without."], "caution": "Some of these results are doubtful; see the notes after them.", "values": {"refractive_index_at_long_wavelengths": 2.24, "electronic_permittivity": 5.0, "refractive_index_at_589_nm": 2.41, "refractive_index_at_589_nm_by_polarisation": {"at 57° from c": 2.08, "along b": 2.49, "at 31° from a": 2.62}, "birefringence_at_long_wavelengths": 0.406, "birefringence_at_589_nm": 0.534, "abbe_number": null, "onset_of_direct_absorption_at_1_per_μm_eV": 2.73, "onset_above_band_gap_eV": 0.11, "onset_of_direct_absorption_at_10_per_μm_eV": 2.88, "direct_absorption_at_589_nm_per_μm": 0, "efficiency_of_an_ideal_solar_cell_0.5_μm_thick_by_direct_absorption_percent": 7.9}, "structure": {"cell": {"a": 10.781, "b": 5.734, "c": 5.312, "beta": 116.25}, "sites": [["Ag", "2a", 0, 0, 0], ["Cd", "4i", 0.2516, 0, 0.8143], ["Pa", "2d", 0, 0.5, 0.5], ["O", "4i", 0.3112, 0, 0.482], ["O", "8j", 0.0915, 0.2352, 0.8597]], "relaxed_in": "r²SCAN", "starting_structure": "a calculated one from the Alexandria database"}, "ground_state": {"method": "r²SCAN", "program": "dft", "energy_above_hull_meV_per_atom": 81, "magnetic_order": "none"}, "notes_on_the_results": {"notes": ["Every transition is moved up by 1.09 eV, which makes the least direct gap 2.73 eV, as in HSE06. The band gap in HSE06 is 2.62 eV, and without phonons nothing is absorbed between the two.", "The transition across r²SCAN's least direct gap, at a point near k = (1, 0.28, −0.5), is weak: its Kane energy 2|p|²/m is 0.19 eV, as a mean over polarisations. No transition at that point up to 3.0 eV higher has a mean Kane energy of 1 eV.", "Some polarisation reaches 1 per μm at 2.73 eV, and at 2.83 eV all of them do, a spread of 0.11 eV. The first polarisation lies at 29° from a and the last at 55° from a, 84° apart.", "Up to 10 eV, the mean ε₂, smoothed by 0.1 eV, has peaks of 3.0 at 3.3 eV, 5.8 at 3.8 eV, 3.4 at 5.9 eV and 4.0 at 7.6 eV.", "The mean index rises by 0.2157 from 656 to 486 nm, for an Abbe number of 6.5, which doesn't count, since the crystal absorbs at or near those wavelengths.", "Sunlight (AM1.5G) offers 4.8 mA/cm² above the band gap of 2.62 eV, of which a film 500 nm thick on a mirror, with no reflection at its front, absorbs 3.7 by direct transitions. With only the radiative loss of a perfect absorber with that gap, a film's efficiency would be 7.9%.", "Spin–orbit coupling, which is left out, narrows the least direct gap by 0.19 eV, and may move the onsets by as much."]}, "run_times": {"this_property": ["HSE06 single point with band energies (10 atoms, 64 k-points, bands at 3 k-points): 41 s on 16 vCPUs (Intel Xeon).", "r²SCAN single point with independent-particle optics (10 atoms, 135 k-points, 98 bands, k·p interpolation between the k-points): 53 s on 4 vCPUs (Intel Xeon).", "r²SCAN single point with independent-particle optics (10 atoms, 135 k-points, 1 k-point for the optics, 28 empty bands): 28 s on 4 vCPUs (Intel Xeon).", "Together these used 16 vCPU-minutes."]}}